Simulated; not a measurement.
{"material": "ZrO2 with Ca on 3.12% of the cation sites and compensating vacancies on 1.56% of the O sites, as a (111) film at +3% biaxial strain", "series": ["Fluorite oxides with 1 Ca on cation sites and 1 anion vacancy, in a cell of 32 formula units, as a (111) film at +3% strain: the host changes", "ZrO2 with 1 X on cation sites and 1 anion vacancy, in a cell of 32 formula units, as a (111) film at +3% strain: the element X changes", "ZrO2 with 1 Ca on cation sites and 1 anion vacancy, in a cell of 32 formula units, as a (111) film: the strain changes"], "method": "Plane-wave PAW DFT in our DFT code, with static nuclei, in a neutral periodic cell of 32 formula units, Zr31CaO63. Structures were searched with the learned potential PET-MAD, which also proposed the steps, and relaxed on r²SCAN+rVV10's forces at the k-point (¼, ¼, ¼). Values in r²SCAN, PBEsol and LDA are each relaxed again in that functional, on its own lattice, and HSE06's are single points on the r²SCAN+rVV10 structures. Energies, gaps and charges are taken on four k-points that include Γ, after a search for lower electronic states, which also tries spin in the main method, and in the others if the gap is narrow. A gap is between the last filled and the first empty level there, a defect's included. The smooth cutoff is centred at 570 eV, or 510 eV in HSE06. The film is a bulk cell with no surfaces, whose plane is held at this strain from the same composition's stress-free polar phase (positive is tensile). It can stretch and shear out of that plane. The polar phase's long axis is a, its polar and spacer layers alternate along b, and its polar axis is c. Space groups are those of the pure oxides. The starting state was tested for a plateau by relaxing its atoms further, towards 0.001 eV/Å, and then its cell if they moved, and any fall of over 0.5 meV per formula unit was kept. The reversed states and any minimum on a route weren't tested so. The cations are in one fixed quasi-random arrangement. Coordinations are Hoppe's effective ones, with their weighted bond lengths. The dopants' and vacancies' sites aren't searched again in the reversed state, so it can differ in energy. Uniform reversal is a climbing elastic band on which the rows of anions along c are held in step, as is the ions' net shift along a and b. The atoms are otherwise free. A barrier is its top over the starting state. That top wasn't tested for a second unstable direction, so a lower way may lie beside it. The polarisation is half the charge that a reversal moves along c, by Berry phases. Those phases, and the images' and the reversed state's energies, are at (¼, ¼, ¼). The steepest slope is the field along c at which the band's own path would run downhill throughout. Nothing is relaxed in a field, so it only estimates the intrinsic coercive field. Real films switch by nuclei and moving walls, at lower fields. The free path holds no atoms, and its barrier depends on the cell's size. It was searched with PET-MAD, on which its way between the saddles rests. The other methods have only the saddle that is highest in the main one.", "known_errors": ["The checks against measurements give mean differences, for r²SCAN+rVV10 unless another method is named. Our marks were set beforehand. A value's is in brackets, and changes between compositions or stresses have to be within 50% of their size, with 80% going the right way.", "The polarisation by the tetragonal route, against spontaneous ones inferred from Y-doped HfO2 films: 12% off on 3 values (mark 20%). This met our marks.", "That polarisation, against √3 times the remanent one of (111) HfO2 films with Ce, Y or Zr: 2.1 times as large on 5 values (mark 20%); the changes are 46% off; 2 of 2 go the right way. This missed our marks. A remanent value counts only the part of a film that is polar and switches.", "The steepest slope of a uniform reversal's energy against its polarisation, on the route where it's least, against the coercive fields along c of (111) HfO2 films with Ce, Y or Zr: 7.7 times as large on 5 values (mark 50%). This missed our marks. Films switch by nuclei and moving walls.", "Barriers have no measured values. Other dopants weren't checked, nor the effects of vacancies or strain.", "VASP's r²SCAN+rVV10 differs by 4% on 22 barriers (of 74 meV per formula unit on average).", "In undoped crystals, on 24 barriers (of 106 meV per formula unit on average), the differences from the RPA are 5% for r²SCAN+rVV10, 7% for r²SCAN, 5% for PBEsol, 9% for LDA and 12% for HSE06.", "The free path is searched twice, the second time harder, and the lower sound one is kept. ", "Our DFT code warns that the Berry phases' mesh is coarse, but 2×2×4 k-points changed 15 polarisations by 0.3% at most.", "Another quasi-random arrangement of the dopants changed 48 uniform barriers by 11% on average, and 37 meV per formula unit at most."], "doubts": ["Some of these results are doubtful; see the notes after them."], "starting_state": {"r²SCAN+rVV10": {"a_b_c_A": [5.333, 5.13, 5.144], "angles_deg": [92.2, 92.3, 92.0], "volume_per_cation_site_A3": 35.1, "by_element": {"Ca": {"coordination": 5.9, "bond_A": 2.325, "bader_charge_e": 1.59}, "Zr": {"coordination": 6.4, "bond_A": 2.149, "bader_charge_e": 2.69}, "O": {"coordination": 3.3, "bond_A": 2.153, "bader_charge_e": -1.35}}, "mean_anion_shifts_from_fluorite_A": {"tetragonal_along_a": 0.358, "polar_along_c": 0.223, "antipolar_along_c": 0.219}, "mean_stress_in_the_plane_GPa": 7.6}, "gap_eV": {"r²SCAN+rVV10": 3.99, "HSE06": 5.11}}, "uniform_reversal": {"by the tetragonal structure": {"motion": "The threefold oxygens go back through their fluorite sites, and the same layers end polar.", "no_band_to_a_reversed_state": "In r²SCAN+rVV10 the reversed state relaxed to a structure nearer to the tetragonal phase. It ended 0.21 Å rms from the pure tetragonal phase, with 0 atoms over 0.7 Å from its sites, and 13% of the way to the polar phase.", "r²SCAN+rVV10": {"tetragonal_minimum": "a distorted one, in which only 44% of the Hf and Zr that could have eight bonds keep them", "anions'_mean_travel_against_the_cations_A": 0.249, "effective_charge_of_an_anion_over_that_travel_e": -1.98, "images": {"charge_switched_uC_per_cm2": [0.0, 6.0, 12.3, 18.1, 29.1, 38.2, 44.2], "energy_meV_per_formula_unit": [0.0, 3.6, 8.8, 10.8, 3.8, -7.6, -12.0], "largest_force_left_eV_per_A": 0.04}}, "top": {"r²SCAN+rVV10": {"a_b_c_A": [5.298, 5.143, 5.138], "angles_deg": [92.2, 92.8, 92.3], "volume_per_cation_site_A3": 34.9, "by_element": {"Ca": {"coordination": 6.2, "bond_A": 2.349, "bader_charge_e": 1.59}, "Zr": {"coordination": 6.1, "bond_A": 2.137, "bader_charge_e": 2.69}, "O": {"coordination": 3.1, "bond_A": 2.142, "bader_charge_e": -1.35}}, "mean_anion_shifts_from_fluorite_A": {"tetragonal_along_a": 0.327, "polar_along_c": 0.115, "antipolar_along_c": 0.116}, "mean_stress_in_the_plane_GPa": 5.7}, "gap_eV": {"r²SCAN+rVV10": 4.23, "HSE06": 5.36}}}, "with the layers changing roles": {"motion": "The spacer layers turn polar as the polar ones turn into spacers. Halfway is the Pbcn structure, or the tetragonal one where the antipolar shift vanishes.", "barrier_meV_per_formula_unit": {"r²SCAN+rVV10": 15.7, "HSE06": 12.9}, "polarisation_uC_per_cm2": {"r²SCAN+rVV10": 38.9, "r²SCAN": 35.9, "PBEsol": 39.8, "LDA": 42.2}, "steepest_slope_as_a_field_there_and_back_MV_per_cm": {"r²SCAN+rVV10": [5.3, 5.4], "r²SCAN": [5.3, 4.6], "PBEsol": [5.4, 5.2], "LDA": [6.6, 5.1]}, "reversed_state's_energy_meV_per_formula_unit": {"r²SCAN+rVV10": 9.2, "r²SCAN": 8.4, "PBEsol": 9.2, "LDA": 11.2}, "antipolar_shift_near_halfway_A": {"r²SCAN+rVV10": 0.03, "r²SCAN": 0.01, "PBEsol": 0.01, "LDA": 0.02}, "r²SCAN+rVV10": {"polarisation_normal_to_the_film_uC_per_cm2": 21.8, "anions'_mean_travel_against_the_cations_A": 0.44, "effective_charge_of_an_anion_over_that_travel_e": -1.97, "images": {"charge_switched_uC_per_cm2": [0.0, 8.3, 13.7, 20.8, 24.6, 23.9, 27.0, 25.3, 32.3, 43.3, 61.4, 69.5, 77.7], "energy_meV_per_formula_unit": [0.0, 3.5, 6.1, 7.2, 7.8, 6.9, 5.2, 6.1, 0.3, -0.8, 13.0, 9.2], "largest_force_left_eV_per_A": 0.07}}, "top": {"r²SCAN+rVV10": {"a_b_c_A": [5.314, 5.142, 5.129], "angles_deg": [92.3, 92.7, 92.1], "volume_per_cation_site_A3": 34.95, "by_element": {"Ca": {"coordination": 6.3, "bond_A": 2.338, "bader_charge_e": 1.59}, "Zr": {"coordination": 6.1, "bond_A": 2.137, "bader_charge_e": 2.69}, "O": {"coordination": 3.1, "bond_A": 2.142, "bader_charge_e": -1.35}}, "mean_anion_shifts_from_fluorite_A": {"tetragonal_along_a": 0.334, "polar_along_c": -0.12, "antipolar_along_c": 0.137}, "mean_stress_in_the_plane_GPa": 5.2}, "gap_eV": {"r²SCAN+rVV10": 4.16, "HSE06": 5.28}}}, "across the cation planes": {"motion": "The threefold oxygens go on through a plane of cations, by the Pbcm structure. That moves charge the opposite way to the other two routes.", "barrier_meV_per_formula_unit": {"r²SCAN+rVV10": 149.8, "LDA": 153.0, "HSE06": 174.2}, "polarisation_uC_per_cm2": {"r²SCAN+rVV10": 79.4, "LDA": 80.2}, "steepest_slope_as_a_field_there_and_back_MV_per_cm": {"r²SCAN+rVV10": [14.8, 15.2], "LDA": [16.4, 16.1]}, "reversed_state's_energy_meV_per_formula_unit": {"r²SCAN+rVV10": -3.6, "LDA": -4.4}, "r²SCAN+rVV10": {"polarisation_normal_to_the_film_uC_per_cm2": 44.5, "anions'_mean_travel_against_the_cations_A": 0.88, "effective_charge_of_an_anion_over_that_travel_e": -2.01, "images": {"charge_switched_uC_per_cm2": [0.0, 9.3, 20.7, 34.8, 52.0, 71.3, 87.5, 103.6, 119.2, 131.5, 141.1, 150.3, 158.7], "energy_meV_per_formula_unit": [0.0, 8.1, 41.7, 86.1, 131.3, 149.3, 137.9, 108.2, 72.8, 36.0, 7.2, -0.9, -3.6], "largest_force_left_eV_per_A": 0.05}}, "top": {"r²SCAN+rVV10": {"a_b_c_A": [5.366, 5.073, 5.115], "angles_deg": [93.2, 92.3, 92.3], "volume_per_cation_site_A3": 34.7, "by_element": {"Ca": {"coordination": 6.1, "bond_A": 2.35, "bader_charge_e": 1.59}, "Zr": {"coordination": 6.0, "bond_A": 2.139, "bader_charge_e": 2.67}, "O": {"coordination": 3.1, "bond_A": 2.133, "bader_charge_e": -1.34}}, "mean_anion_shifts_from_fluorite_A": {"tetragonal_along_a": 0.337, "polar_along_c": 0.614, "antipolar_along_c": 0.612}, "mean_stress_in_the_plane_GPa": 9.0}, "gap_eV": {"r²SCAN+rVV10": 3.89, "HSE06": 4.94}}}}, "easiest_uniform_route": {"r²SCAN+rVV10": "with the layers changing roles", "HSE06": "with the layers changing roles"}, "lowest_free_path_found": {"search": "PET-MAD relaxed 8 paths, towards 2 reversed states. The one that was kept, by its r²SCAN+rVV10 top, began as the route with the layers changing roles, taken as a moving front. It has 2 high summits in PET-MAD, of which r²SCAN+rVV10 refined 1.", "barrier_meV_per_formula_unit": {"r²SCAN+rVV10": 11.5, "r²SCAN": 9.7, "PBEsol": 11.1, "LDA": 12.7, "HSE06": 8.5}, "r²SCAN+rVV10": {"barrier_eV_per_cell": 0.37, "barrier_over_the_lowest_uniform_one": 0.73, "rows_of_oxygen_at_the_top": {"under a fifth of the way": 0, "on their way": 7, "over four fifths of the way": 9}}, "top": {"r²SCAN+rVV10": {"a_b_c_A": [5.321, 5.135, 5.13], "angles_deg": [92.3, 92.6, 92.1], "volume_per_cation_site_A3": 34.95, "by_element": {"Ca": {"coordination": 6.1, "bond_A": 2.34, "bader_charge_e": 1.59}, "Zr": {"coordination": 6.2, "bond_A": 2.138, "bader_charge_e": 2.69}, "O": {"coordination": 3.2, "bond_A": 2.144, "bader_charge_e": -1.35}}, "mean_anion_shifts_from_fluorite_A": {"tetragonal_along_a": 0.344, "polar_along_c": -0.154, "antipolar_along_c": 0.164}, "mean_stress_in_the_plane_GPa": 5.2}, "gap_eV": {"r²SCAN+rVV10": 4.12, "HSE06": 5.24}}}, "changes": {"from": "ZrO2 with Ca on 3.12% of the cation sites and compensating vacancies on 1.56% of the O sites, as a (111) film at 0% biaxial strain", "the barrier to uniform reversal with the layers changing roles, in meV per formula unit": {"r²SCAN+rVV10": -26.1, "HSE06": -27.0, "methods_agree_on_the_sign": "yes"}, "the barrier to uniform reversal across the cation planes, in meV per formula unit": {"r²SCAN+rVV10": 16.4, "LDA": 16.4, "HSE06": 11.0, "methods_agree_on_the_sign": "yes among these, but there is no value in r²SCAN and PBEsol"}, "the barrier on the lowest free path found, in meV per formula unit": {"r²SCAN+rVV10": -15.7, "r²SCAN": -18.0, "PBEsol": -15.7, "LDA": -8.4, "HSE06": -18.7, "methods_agree_on_the_sign": "yes", "note": "The two paths lead to different reversed states, by different routes, which the methods can rank differently."}, "the polarisation that reverses across the cation planes, in μC/cm²": {"r²SCAN+rVV10": 14.1, "LDA": 14.8, "methods_agree_on_the_sign": "yes among these, but there is no value in r²SCAN and PBEsol"}}, "r²SCAN+rVV10_structure_at_the_top_with_the_layers_changing_roles": {"cell_A": [[10.624, -0.155, -0.257], [-0.238, 10.278, -0.257], [-0.238, -0.155, 10.254]], "fractional_positions": {"Ca": "0.0079 0.9985 0.0175", "Zr": "0.0182 0.0097 0.5143; 0.9877 0.2566 0.2715; 0.9921 0.2548 0.7784; 0.0095 0.4963 0.0304; 0.0176 0.4953 0.5196; 0.9911 0.7592 0.2748; 0.0095 0.7331 0.7529; 0.2404 0.9895 0.2650; 0.2352 0.9915 0.7732; 0.2578 0.2410 0.0144; 0.2617 0.2516 0.5163; 0.2440 0.4897 0.2694; 0.2386 0.4899 0.7805; 0.2534 0.7519 0.0229; 0.2539 0.7551 0.5174; 0.5149 0.9988 0.0259; 0.5041 0.0061 0.5188; 0.4908 0.2547 0.2778; 0.4928 0.2620 0.7801; 0.5099 0.4965 0.0308; 0.5062 0.5028 0.5305; 0.4915 0.7536 0.2804; 0.4911 0.7580 0.7777; 0.7424 0.9866 0.2712; 0.7308 0.9991 0.7618; 0.7604 0.2431 0.0191; 0.7602 0.2494 0.5157; 0.7402 0.4881 0.2783; 0.7430 0.4948 0.7745; 0.7459 0.7382 0.0244; 0.7549 0.7480 0.5226", "O": "0.1752 0.1091 0.1231; 0.0905 0.1178 0.3685; 0.1793 0.1052 0.6130; 0.0988 0.1155 0.8579; 0.0977 0.3680 0.1513; 0.1481 0.3746 0.4006; 0.0995 0.3670 0.6480; 0.1453 0.3646 0.9014; 0.1729 0.6008 0.1188; 0.0867 0.6179 0.3787; 0.1583 0.6221 0.6379; 0.0830 0.5976 0.8729; 0.1112 0.8507 0.1492; 0.1454 0.8747 0.3963; 0.0963 0.8687 0.6364; 0.1383 0.8558 0.8866; 0.4228 0.1408 0.1176; 0.3423 0.1367 0.3727; 0.4252 0.1538 0.6167; 0.3434 0.1407 0.8668; 0.3506 0.3769 0.1492; 0.3954 0.3828 0.3991; 0.3490 0.3892 0.6485; 0.3930 0.3869 0.8982; 0.4165 0.6380 0.1252; 0.3349 0.6404 0.3739; 0.4133 0.6465 0.6221; 0.3346 0.6442 0.8714; 0.3565 0.8836 0.1457; 0.3927 0.8803 0.3966; 0.3468 0.8881 0.6452; 0.3958 0.8859 0.8956; 0.6724 0.1022 0.1227; 0.5880 0.1075 0.3684; 0.6675 0.1127 0.6177; 0.5923 0.1192 0.8762; 0.5982 0.3638 0.1507; 0.6444 0.3655 0.4021; 0.5979 0.3777 0.6547; 0.6471 0.3750 0.9014; 0.6660 0.6032 0.1316; 0.5848 0.6110 0.3812; 0.6646 0.6160 0.6322; 0.5888 0.6206 0.8866; 0.5993 0.8605 0.1466; 0.6464 0.8663 0.3986; 0.5915 0.8745 0.6458; 0.6575 0.8741 0.8984; 0.9107 0.1540 0.1225; 0.8396 0.1382 0.3729; 0.9193 0.1375 0.6205; 0.8448 0.1271 0.8734; 0.8476 0.3876 0.1483; 0.8922 0.3842 0.3988; 0.8470 0.3772 0.6527; 0.8926 0.3816 0.8988; 0.9165 0.6390 0.1226; 0.8316 0.6450 0.3708; 0.9093 0.6271 0.6127; 0.8421 0.6623 0.8696; 0.8484 0.8773 0.1396; 0.8939 0.8859 0.3990; 0.8488 0.8662 0.6785"}}, "notes_on_the_results": {"doubts": ["In r²SCAN, the reversed state of the route across the cation planes distorted past our own limits for counting it as that phase, or changed its variant. It ended 0.34 Å rms from the pure polar phase, with 7 atoms over 0.7 Å from its sites, and 44% of the way to the monoclinic phase.", "In PBEsol, the reversed state of the route across the cation planes distorted past our own limits for counting it as that phase, or changed its variant. It ended 0.36 Å rms from the pure polar phase, with 7 atoms over 0.7 Å from its sites, and 45% of the way to the monoclinic phase."]}, "run_times": ["tighter r²SCAN+rVV10 relaxations of the phases in our DFT code, 6 runs (95 atoms): 38 to 141 s each on 8 vCPUs (AMD EPYC, Intel Xeon).", "one route's r²SCAN+rVV10 relaxations and elastic bands in our DFT code, with starts and steps from PET-MAD, 3 runs (95 atoms): 2,158 to 2,991 s each on 8 vCPUs (Intel Xeon).", "a search for paths with PET-MAD, and its r²SCAN+rVV10 saddles in our DFT code, 2 runs (95 atoms): 717 to 1,081 s each on 16 vCPUs (AMD EPYC, Intel Xeon).", "r²SCAN+rVV10 single points in our DFT code, with a search for lower electronic states and Bader charges (95 atoms): 1,069 s on 8 vCPUs (AMD EPYC).", "the phases, bands and saddle relaxed again in r²SCAN, in our DFT code, with steps from PET-MAD (95 atoms): 3,245 s on 8 vCPUs (Intel Xeon).", "tighter r²SCAN relaxations of the phases in our DFT code (95 atoms): 265 s on 8 vCPUs (Intel Xeon).", "r²SCAN single points in our DFT code, with a search for lower electronic states (95 atoms): 670 s on 8 vCPUs (Intel Xeon).", "the phases, bands and saddle relaxed again in PBEsol, in our DFT code, with steps from PET-MAD (95 atoms): 1,044 s on 8 vCPUs (Intel Xeon).", "tighter PBEsol relaxations of the phases in our DFT code (95 atoms): 167 s on 8 vCPUs (AMD EPYC).", "PBEsol single points in our DFT code, with a search for lower electronic states (95 atoms): 286 s on 8 vCPUs (Intel Xeon).", "the phases, bands and saddle relaxed again in LDA, in our DFT code, with steps from PET-MAD (95 atoms): 1,262 s on 8 vCPUs (Intel Xeon).", "tighter LDA relaxations of the phases in our DFT code (95 atoms): 379 s on 8 vCPUs (Intel Xeon).", "LDA single points in our DFT code, with a search for lower electronic states (95 atoms): 177 s on 8 vCPUs (Intel Xeon).", "HSE06 single points in our DFT code, with a search for lower electronic states (95 atoms): 3,623 s on 16 vCPUs (AMD EPYC 9755).", "r²SCAN+rVV10 single points in our DFT code, with a search for lower electronic states and Berry phases (95 atoms): 3,679 s on 8 vCPUs (Intel Xeon).", "r²SCAN single points in our DFT code, with a search for lower electronic states and Berry phases (95 atoms): 1,037 s on 8 vCPUs (Intel Xeon).", "PBEsol single points in our DFT code, with a search for lower electronic states and Berry phases (95 atoms): 139 s on 8 vCPUs (AMD EPYC).", "LDA single points in our DFT code, with a search for lower electronic states and Berry phases (95 atoms): 297 s on 8 vCPUs (Intel Xeon).", "HSE06 single points in our DFT code, with a search for lower electronic states (95 atoms): 12 s on one H100."]}